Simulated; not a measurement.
{"formula": "Pt2ZnAl2", "space_group": "P-3m1", "property": "plasma frequency and Fermi velocity", "method": {"name": "r²SCAN", "program": "The DFT code and BoltzTraP2 26.3.1", "known_error": "In our tests on 28 metals, its plasma frequencies missed the measured ones by 13% in the median and were mostly too high, most of all in the magnets Fe and FeSn, at 1.7 and 2.6 times the measured."}, "notes": ["BoltzTraP2 interpolated the bands from 306 irreducible k-points. The sums over the Fermi surface are at 300 K, without spin–orbit coupling. The plasma frequency is Drude's, unscreened. All electrons are taken to have one mean free path λ, which isn't calculated. Correlations that make electrons heavier are left out."], "structure": {"cell": {"a": 4.198, "c": 5.225}, "sites": [["Pt", "2d", "1/3", "2/3", 0.1757], ["Zn", "1a", 0, 0, 0], ["Al", "2d", "1/3", "2/3", 0.6517]], "relaxed_in": "r²SCAN", "starting_structure": "a calculated one from the Alexandria database"}, "values": {"plasma_frequency_eV": 6.61, "rms_fermi_velocity_1e5_m_per_s": 9.61, "resistivity_times_mean_free_path_1e-16_ohm_m2": 11.2, "lowest_plasma_frequency_eV": 5.5, "highest_plasma_frequency_eV": 7.09, "resistivity_times_mean_free_path_along_best_axis_1e-16_ohm_m2": 9.82, "resistivity_times_mean_free_path_along_worst_axis_1e-16_ohm_m2": 15.5}, "ground_state": {"method": "r²SCAN", "program": "dft", "energy_above_hull_meV_per_atom": 20, "magnetic_order": "none"}, "notes_on_the_results": {"notes": ["The plasma frequency is 7.09 eV in the ab plane and 5.50 along c, with a root mean square of 6.61. On their own k-mesh, these sums have 0.29 states per eV and atom at the Fermi level.", "The resistivity times λ is 9.82 × 10⁻¹⁶ Ω m² in the ab plane and 15.5 along c, with a harmonic mean of 11.2."]}, "run_times": {"this_property": ["r²SCAN single point with band energies, 3 runs (5 atoms, 800 k-points): from 8 s (bands at 306 k-points) to 14 s (bands at 320 k-points) on 4 vCPUs (AMD EPYC), summing to 31 s.", "BoltzTraP2, band interpolation and Boltzmann transport, 2 runs (5 atoms, 3 bands): 8 s (101 irreducible k-points) and 9 s (306 irreducible k-points) on 4 vCPUs (Intel Xeon).", "Together these used 3.2 vCPU-minutes."]}}